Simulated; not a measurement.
{"formula": "Ni2Cu7Zn3", "space_group": "I4/mmm", "property": "Bader charges", "method": {"name": "r²SCAN, with Bader's analysis of the density", "program": "our DFT code", "known_error": "In our tests on over 100 crystals, our DFT code's and VASP's mean charges of an element differed by 0.01 e in the median, and by about 0.3 e at most, in perchlorates, where our DFT code's match a calculation with all the electrons."}, "notes": ["A Bader charge is not an oxidation state: in a salt it's usually smaller, and in an alloy it also counts how the atoms share the space.", "Our own script averages the atoms' charges, and gives any maximum of the density on a bond between two like atoms of a non-metal or metalloid to those atoms.", "Electrons between the atoms, as in an electride, count as an atom's unless the density has a maximum there."], "values": {"mean_charges_e": {"Ni": -0.17, "Cu": -0.06, "Zn": 0.25}, "mean_basin_volumes_Å3": {"Ni": 11.9, "Cu": 11.7, "Zn": 11.4}}, "structure": {"cell": {"a": 3.594, "c": 21.664}, "sites": [["Ni", "4e", 0, 0, 0.3333], ["Cu", "2a", 0, 0, 0], ["Cu", "4d", 0, 0.5, 0.25], ["Cu", "8g", 0, 0.5, 0.0843], ["Zn", "2b", 0, 0, 0.5], ["Zn", "4e", 0, 0, 0.1677]], "relaxed_in": "r²SCAN", "starting_structure": "a calculated one from the Alexandria database"}, "ground_state": {"method": "r²SCAN", "program": "our DFT code", "energy_above_hull_meV_per_atom": 33, "magnetic_order": "none"}, "run_times": {"this_property": ["Our DFT code, r²SCAN single point with Bader charges (12 atoms, 675 k-points): 52 s on 4 vCPUs (AMD EPYC)."]}}